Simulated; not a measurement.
{"film": "amorphous Ga–Zn oxide (Ga:Zn = 5:1)", "defect": "one H in an oxygen vacancy", "method": "Plane-wave PAW DFT in VASP 6.6.1, with the potentials In_d, Ga_d_GW, Zn, O and H, at 450 eV, in a periodic amorphous cell of about 72 metal atoms, made self-consistent at the one k-point (¼, ¼, ¼). Each run begins with a rough one in PBEsol, which in a charged cell gives a BRMIX warning, as it starts from neutral atoms. Every run is a single point at a structure that r²SCAN relaxed in our DFT code, in a cell that a learned potential had quenched. A defect's structure is a minimum from a search about one site. It needn't be the lowest there, nor its charge the stable one. The cell has one defect for about 100 O, and a uniform background cancels any charge. Its O are matched to the perfect film's by the least movement, which also names any vacant site, and a distance from the defect is from the nearest of that site and its H. r²SCAN and LAK are meta-GGAs, and HSE06 is a screened hybrid. A quadrupole coupling, as NMR sees it, is C_Q = eQV_zz/h, where V_zz is the largest principal value in size of the electric field gradient at the nucleus, with the atoms at rest and no spin. η is that tensor's asymmetry, from 0 to 1, and near 1 the sign of C_Q means little. Q is 2.85783 for ²H, −25.58 for ¹⁷O, 772 for ¹¹⁵In, 107 for ⁷¹Ga and 122 for ⁶⁷Zn, in mb (Pyykkö, Mol. Phys. 116, 1328, 2018), the last good to 8%. The cores are frozen, so their polarisation is left out. The atoms described are any H, any hydroxyl's O, the nearest metal to any H on metal and, where electrons are trapped, the nearby metal or pair of metals whose spheres gain most s electrons in r²SCAN. Beside an H, those must also match the metals that hold the electrons in our DFT code. If that leaves no O or no metal, the most changed one is added, which is that within 4 Å whose 1s level the defect moves most, up or down. In, Ga and Zn count as bonded to O within 2.65, 2.35 and 2.5 Å, and to H within 2.45, 2.2 and 2.25, and H to O within 1.3. Sites with no such form, which can be most of them, give no value. Two sites that lead to one form count once, and a quantity is over those that have it in all its methods.", "film's_making": "The film is modelled by 8 cubic, periodic and stoichiometric cells of 174 atoms, with no surface and no hydrogen of their own. A learned potential cooled each from a melt, at 10 K/ps from 1,900 to 700 K, at no pressure. r²SCAN relaxed the cells to zero pressure, though a cube keeps a shear stress of about 1 GPa, and aged them: it put a vacancy (neutral, and +2) or a proton at each O, or a hydride beside each metal atom, relaxed, undid that and relaxed again, and kept any form that was over 0.04 eV lower with no O–O or metal–metal bond. A wider search can still find lower ones. A sputtered or ALD film isn't made so, and its structure may differ.", "known_errors": "Against PySCF's r²SCAN with all electrons in 11 small molecules, the gradients at In, Ga and Zn were on average 10 to 12% too small with the usual potentials, and 2 to 4% with semicore ones, which free the next s and p shells. With either they were about 4% too small at O, and 3% too large at H. In four cells of amorphous InGaZnO₄, semicore potentials raised In's by 10%, Ga's by 9% and Zn's by 4%. No value here is corrected for that. In five defects' cells with the usual potentials, a cutoff of 600 eV or four k-points moved an element's in r²SCAN by under 1% on average. No larger cell was tried, and no second code has repeated a film.", "lab_check": "Against seven measured couplings of Zn, Ga and O in crystalline oxides and hydroxides, r²SCAN's median miss was 20%, which misses our bar of 15%, LAK's 20% and HSE06's 18%. r²SCAN's were 20 to 26% too small at three Ga, 43% at the one Zn, and up to 17% too large at three O. With semicore potentials, which we tried afterwards, its median miss was 18%. We found none at In or H, or in a film.", "summary_of": "Quadrupole couplings", "density_g/cm³": 5.2, "cells": 8, "the size of ²H's C_Q at an H on metal at charge +1, in MHz": {"values": 24, "how_many_of_those_are_of_a_form_that": {"leaves a lasting rearrangement of the film": 7}, "mean": {"r²SCAN": 0.081, "LAK": 0.084, "HSE06": 0.082}, "standard_deviation": {"r²SCAN": 0.012, "LAK": 0.013, "HSE06": 0.013}, "least": {"r²SCAN": 0.06, "LAK": 0.063, "HSE06": 0.061}, "most": {"r²SCAN": 0.106, "LAK": 0.11, "HSE06": 0.109}, "mean_by_the_atom's_neighbours,_or_for_a_hydroxyl's_H_by_its_O's": {"Ga (7 values)": {"r²SCAN": 0.078, "LAK": 0.082, "HSE06": 0.079}, "Ga2 (14 values)": {"r²SCAN": 0.082, "LAK": 0.085, "HSE06": 0.084}, "GaZn (3 values)": {"r²SCAN": 0.081, "LAK": 0.085, "HSE06": 0.082}}}, "the size of ²H's C_Q at an H on metal at charge −1 (with two electrons trapped on metals), in MHz": {"values": 27, "how_many_of_those_are_of_a_form_that": {"is of a sort that in HSE06 is almost never as stable as charge +1, except in Ga-rich films with no In": 27, "lies over another that a wider search found at its site": 9, "leaves a lasting rearrangement of the film": 2}, "mean": {"r²SCAN": 0.076, "LAK": 0.079, "HSE06": 0.077}, "standard_deviation": {"r²SCAN": 0.018, "LAK": 0.019, "HSE06": 0.019}, "least": {"r²SCAN": 0.037, "LAK": 0.039, "HSE06": 0.039}, "most": {"r²SCAN": 0.109, "LAK": 0.113, "HSE06": 0.111}, "mean_by_the_atom's_neighbours,_or_for_a_hydroxyl's_H_by_its_O's": {"Ga (8 values)": {"r²SCAN": 0.074, "LAK": 0.077, "HSE06": 0.074}, "Ga2 (10 values)": {"r²SCAN": 0.085, "LAK": 0.088, "HSE06": 0.087}, "GaZn (8 values)": {"r²SCAN": 0.065, "LAK": 0.067, "HSE06": 0.067}}}, "the size of ¹⁷O's C_Q at the most changed O within 4 Å at charge +1, in MHz": {"values": 24, "how_many_of_those_are_of_a_form_that": {"leaves a lasting rearrangement of the film": 7}, "mean": {"r²SCAN": 5.08, "LAK": 4.77, "HSE06": 5.24}, "standard_deviation": {"r²SCAN": 0.93, "LAK": 0.9, "HSE06": 0.94}, "least": {"r²SCAN": 2.93, "LAK": 2.75, "HSE06": 3.0}, "most": {"r²SCAN": 6.79, "LAK": 6.49, "HSE06": 6.96}, "mean_by_the_atom's_neighbours,_or_for_a_hydroxyl's_H_by_its_O's": {"Ga2Zn (9 values)": {"r²SCAN": 5.07, "LAK": 4.74, "HSE06": 5.24}, "Ga3 (12 values)": {"r²SCAN": 5.32, "LAK": 5.02, "HSE06": 5.48}}}, "the size of ¹⁷O's C_Q at the most changed O within 4 Å at charge −1 (with two electrons trapped on metals), in MHz": {"values": 27, "how_many_of_those_are_of_a_form_that": {"is of a sort that in HSE06 is almost never as stable as charge +1, except in Ga-rich films with no In": 27, "lies over another that a wider search found at its site": 9, "leaves a lasting rearrangement of the film": 2}, "mean": {"r²SCAN": 4.88, "LAK": 4.58, "HSE06": 5.04}, "standard_deviation": {"r²SCAN": 1.1, "LAK": 1.02, "HSE06": 1.14}, "least": {"r²SCAN": 2.08, "LAK": 2.02, "HSE06": 2.14}, "most": {"r²SCAN": 6.75, "LAK": 6.38, "HSE06": 7.0}, "mean_by_the_atom's_neighbours,_or_for_a_hydroxyl's_H_by_its_O's": {"Ga2 (4 values)": {"r²SCAN": 6.11, "LAK": 5.75, "HSE06": 6.31}, "Ga2Zn (4 values)": {"r²SCAN": 4.77, "LAK": 4.43, "HSE06": 4.94}, "Ga3 (15 values)": {"r²SCAN": 5.07, "LAK": 4.74, "HSE06": 5.24}}}, "the size of ⁶⁷Zn's C_Q at the nearest metal to an H on metal at charge −1 (with two electrons trapped on metals), in MHz": {"values": 4, "how_many_of_those_are_of_a_form_that": {"lies over another that a wider search found at its site": 2, "is of a sort that in HSE06 is almost never as stable as charge +1, except in Ga-rich films with no In": 4}, "mean": {"r²SCAN": 21.9, "LAK": 22.4, "HSE06": 22.7}, "standard_deviation": {"r²SCAN": 6.9, "LAK": 7.1, "HSE06": 7.2}, "least": {"r²SCAN": 13.6, "LAK": 13.7, "HSE06": 14.1}, "most": {"r²SCAN": 28.6, "LAK": 29.4, "HSE06": 29.2}}, "the size of ⁷¹Ga's C_Q at a metal with a share of the trapped electrons at charge −1 (with two electrons trapped on metals), in MHz": {"values": 52, "how_many_of_those_are_of_a_form_that": {"is of a sort that in HSE06 is almost never as stable as charge +1, except in Ga-rich films with no In": 52, "lies over another that a wider search found at its site": 16, "leaves a lasting rearrangement of the film": 4}, "mean": {"r²SCAN": 24.0, "LAK": 25.1, "HSE06": 24.9}, "standard_deviation": {"r²SCAN": 6.0, "LAK": 6.1, "HSE06": 6.2}, "least": {"r²SCAN": 12.5, "LAK": 13.8, "HSE06": 13.3}, "most": {"r²SCAN": 39.1, "LAK": 40.2, "HSE06": 40.4}, "mean_by_the_atom's_neighbours,_or_for_a_hydroxyl's_H_by_its_O's": {"3 O (38 values)": {"r²SCAN": 24.5, "LAK": 25.7, "HSE06": 25.5}, "3 O and 1 H (7 values)": {"r²SCAN": 25.2, "LAK": 26.3, "HSE06": 26.2}, "4 O (5 values)": {"r²SCAN": 20.2, "LAK": 21.3, "HSE06": 20.9}}}, "the size of ⁷¹Ga's C_Q at the nearest metal to an H on metal at charge +1, in MHz": {"values": 24, "how_many_of_those_are_of_a_form_that": {"leaves a lasting rearrangement of the film": 7}, "mean": {"r²SCAN": 21.0, "LAK": 21.0, "HSE06": 21.7}, "standard_deviation": {"r²SCAN": 6.1, "LAK": 6.0, "HSE06": 6.3}, "least": {"r²SCAN": 8.5, "LAK": 8.4, "HSE06": 8.8}, "most": {"r²SCAN": 31.6, "LAK": 31.4, "HSE06": 32.6}}, "the size of ⁷¹Ga's C_Q at the nearest metal to an H on metal at charge −1 (with two electrons trapped on metals), in MHz": {"values": 21, "how_many_of_those_are_of_a_form_that": {"is of a sort that in HSE06 is almost never as stable as charge +1, except in Ga-rich films with no In": 21, "lies over another that a wider search found at its site": 6, "leaves a lasting rearrangement of the film": 2}, "mean": {"r²SCAN": 21.2, "LAK": 21.3, "HSE06": 21.8}, "standard_deviation": {"r²SCAN": 7.8, "LAK": 7.9, "HSE06": 8.0}, "least": {"r²SCAN": 6.1, "LAK": 6.2, "HSE06": 6.3}, "most": {"r²SCAN": 37.0, "LAK": 37.2, "HSE06": 37.9}, "mean_by_the_atom's_neighbours,_or_for_a_hydroxyl's_H_by_its_O's": {"3 O and 1 H (12 values)": {"r²SCAN": 21.8, "LAK": 21.7, "HSE06": 22.3}, "4 O and 1 H (9 values)": {"r²SCAN": 20.5, "LAK": 20.7, "HSE06": 21.0}}}}